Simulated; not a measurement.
{"formula": "Zr3Ga3Al", "space_group": "C2/m", "property": "orbital make-up of the electronic states", "method": {"name": "r²SCAN, with Löwdin's projections of the states", "program": "our DFT code", "known_error": "In our tests on 61 crystals, our DFT code and VASP agreed within 0.05 eV on a centre and 1 point on a share nine times in ten, but another choice of orbitals often changes a share by 10 to 60% of itself, and typically moves a centre by 0.1 eV, or by 0.3 for an early metal's d and 0.7 for a metal's p."}, "notes": ["Our DFT code projects the states on free atoms' orbitals, made orthogonal by Löwdin's method, and our own script averages over energy, so counts and shares are approximate.", "A shell's centre is the mean energy of the middle 80% of its filled states, over all its element's atoms, and its marks are the means around their 10% and 90% points. Its count includes its share of the bonds, so a formally empty shell has one too.", "Energies are from the Fermi level, and states are counted down to −17 eV. A shell may have gaps between its marks, so its centre is a mean and needn't be a level. Weight in a distant band can pull a mark far out, and the centre too.", "Densities of states are of both spins, and are converged to about 5%, except beside narrow peaks and in dips. Those at the Fermi level are averaged over about 0.1 eV, so beside a steep edge they take in its tail.", "The rest of the states lies in shells that aren't named, such as most elements' outer s, or in no orbital, as between the atoms. Most metals' empty p shells aren't projected on, so their neighbours' counts and shares take in part of that weight."], "values": {"filled_shells": {"Zr 4d": {"electrons_per_atom": 3.1, "centre_eV": -1.65, "lower_mark_eV": -5.3, "upper_mark_eV": -0.3}, "Ga 4s": {"electrons_per_atom": 1.0, "centre_eV": -6.84, "lower_mark_eV": -9.1, "upper_mark_eV": -3.2}, "Ga 4p": {"electrons_per_atom": 2.4, "centre_eV": -2.71, "lower_mark_eV": -6.6, "upper_mark_eV": -0.9}, "Al 3p": {"electrons_per_atom": 2.1, "centre_eV": -3.54, "lower_mark_eV": -8.2, "upper_mark_eV": -1.0}}, "states_at_the_fermi_level_per_eV_per_atom": 0.44, "mean_states_per_eV_per_atom_in_ranges_from_the_fermi_level": {"−1.5 to 0 eV": 0.72, "−0.3 to 0 eV": 0.51, "0 to 0.3 eV": 0.4, "0 to 1.5 eV": 0.38}, "shares_at_the_fermi_level_percent": {"Zr 4d": 80, "Ga 4p": 13, "Al 3p": 3, "Ga 4s": 1, "the rest": 3}, "states_at_the_fermi_level_per_eV_per_atom_of_its_element": {"Zr 4d": 0.82, "Ga 4s": 0.007, "Ga 4p": 0.13, "Al 3p": 0.1}}, "structure": {"cell": {"a": 10.323, "b": 3.971, "c": 13.409, "beta": 108.95}, "sites": [["Zr", "4i", 0.0112, 0, 0.3736], ["Zr", "4i", 0.1104, 0, 0.9247], ["Zr", "4i", 0.2402, 0, 0.2264], ["Ga", "4i", 0.3716, 0, 0.4575], ["Ga", "4i", 0.3859, 0, 0.9249], ["Ga", "4i", 0.4869, 0, 0.7772], ["Al", "4i", 0.2709, 0, 0.6175]], "relaxed_in": "r²SCAN", "starting_structure": "a calculated one from the Alexandria database"}, "ground_state": {"method": "r²SCAN", "program": "our DFT code", "energy_above_hull_meV_per_atom": 15, "magnetic_order": "none"}, "notes_on_the_results": {"notes": ["Within 1.5 eV of the Fermi level the density of states, per eV and atom and averaged over about 0.1 eV, is highest (0.98) at the lower end of that range. Within 1.5 eV of the Fermi level it is lowest (0.23) at +0.80 eV."]}, "run_times": {"this_property": ["Our DFT code, r²SCAN single point with density of states (14 atoms, 10×10×10 k-mesh, 18×18×18 k-mesh for the density of states): 3.7 min on 16 vCPUs (AMD EPYC)."]}}